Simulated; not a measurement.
{"formula": "Cs2KVBr6", "space_group": "Fm-3m", "property": "effective masses", "method": {"name": "r²SCAN+U+rVV10 without spin–orbit coupling or phonons, as the bare bands' conductivity masses, averaged over each edge's carriers at 300 K", "program": "The DFT code and BoltzTraP2 26.3.1"}, "notes": ["The distance to the next band is the least at one k-point, among the states within 0.1 eV of the edge.", "The masses are averaged over magnetic domains.", "A density-of-states mass is that of one band with both spins which would hold as many carriers.", "The moments are held in their order, which a real crystal may have lost at 300 K. Another order, even of nearly the same energy, can halve or double a heavy mass.", "These masses can depend strongly on the U, and with the same U two codes differed by a quarter in one of our tests. Real carriers in such a crystal may hop as small polarons, which are left out.", "The remaining notes are on the crystal's structure and ground state.", "In our tests on five chlorides and bromides, the gap in r²SCAN with a U was up to 1.5 eV too narrow.", "r²SCAN+U+rVV10 can choose the wrong magnetic order, or give one to a crystal that really has none."], "caution": "Some of these results are doubtful; see the notes after them.", "values": {"electron_mass_mₑ": 12, "electron_density_of_states_mass_mₑ": 4.4, "effective_density_of_conduction_states_at_300_K_per_cm3": 2.3e+20, "conduction_bottom_at": "Γ", "distance_to_the_next_conduction_band_of_its_spin_eV": 1.17, "distance_to_the_conduction_bottom_of_the_other_spin_eV": 1.2, "hole_mass_mₑ": 6.9, "hole_density_of_states_mass_mₑ": 6.4, "effective_density_of_valence_states_at_300_K_per_cm3": 4e+20, "valence_top_at": "X", "distance_to_the_next_valence_band_of_its_spin_eV": 0.02, "distance_to_the_valence_top_of_the_other_spin_eV": 0.27}, "structure": {"cell": {"a": 11.194}, "sites": [["Cs", "8c", 0.25, 0.25, 0.25], ["K", "4a", 0, 0, 0], ["V", "4b", 0.5, 0.5, 0.5], ["Br", "24e", 0.2729, 0, 0]], "relaxed_in": "r²SCAN+U+rVV10 (U = 1 eV on V)", "starting_structure": "a calculated one from the Open Quantum Materials Database"}, "ground_state": {"method": "r²SCAN+U+rVV10", "program": "dft", "energy_above_hull_meV_per_atom": 20, "magnetic_order": "ferromagnetic", "kind_of_order_is_decided_in_this_method": false}, "notes_on_the_results": {"notes": ["HSE06 puts the valence top at Γ, so the holes' masses may differ from these.", "The gap of these bands, 1.48 eV, is well under HSE06's, 2.82, but HSE06 can overstate the gaps of such compounds, so either may be the nearer.", "The remaining notes are on the crystal's structure and ground state.", "The magnetic order is undecided, since the lowest states are too close to rank with confidence. The spins lie 7.9 Å or more apart and hardly couple, so they would be paramagnetic at all but the lowest temperatures.", "The gap depends on the order: in r²SCAN+U+rVV10 and on the same k-points, another state, with opposed spins and no net moment, has a gap that is 0.10 eV wider."], "on_the_method": {"known_error": "We have no test on magnets or on bands as narrow as its electrons' and holes', whose masses depend strongly on the functional and the U, and whose real carriers often hop as small polarons."}}, "run_times": {"this_property": ["r²SCAN+U+rVV10 single point with band energies, 5 runs (10 atoms, 128 k-points, spin-polarised): from 13 s (bands at 28 k-points) to 54 s (bands at 320 k-points) on 16 vCPUs (Intel Xeon), summing to 2.4 min.", "BoltzTraP2, band interpolation and Boltzmann transport (10 atoms, 9 bands, 130 irreducible k-points): 6 s on 4 vCPUs (Intel Xeon).", "Together these used 39 vCPU-minutes."]}}